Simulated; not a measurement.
{"formula": "Al", "space_group": "Fm-3m", "property": "the thermal expansion, the Grüneisen parameter, and the volume and bulk modulus when warm", "method": {"name": "quasi-harmonic phonons, starting from the crystal as relaxed in r²SCAN", "program": "The DFT code; the learned potential PET-OMAD; the learned potential PET-MAD; the learned potential PET-OMat", "settings": {"functional": "PBEsol", "axes": false}, "run_in": "PBEsol", "by_quantity": ["bulk modulus: PBEsol, Reuss's bound at 300 K, on the crystal relaxed again in that", "Grüneisen parameter, linear thermal expansion: PBEsol, quasi-harmonic to first order, at 300 K, on the crystal relaxed again in that", "heat capacity: PBEsol, quasi-harmonic to first order, at constant pressure, with the electrons' part, if any, at 300 K, on the crystal relaxed again in that"], "in_general": "Phonons at a few wavevectors are calculated with the crystal pulled and pushed, after relaxing it in the chosen functional. Grüneisen's relation gives the expansion, at the volume of 0 K. Further anharmonicity and magnetic disorder are left out. For 50 simple crystals at 300 K, PBEsol and r²SCAN were typically 5–10% off measurement, and one time in ten a quarter off (Adachi, 2009; Corruccini and Gniewek, 1961; others). The DFT code gives the forces and stresses. Our own scripts take the compliance and the phonons by finite differences, and sum over the modes. Learned potentials, on structures that they relaxed, usually guide the choice of wavevectors and swelling.", "caveats": ["Learned potentials only chose its wavevectors and screened its stability.", "Here the full approximation takes each frequency as a straight line in the strain. In our test on seven cubic crystals, a fifth to a third of its rise over the first-order value came from that simplification.", "This first-order formula was chosen here over the full quasi-harmonic one because it matched measured expansions better, and this crystal may have been among those compared."]}, "structure": {"cell": {"a": 3.993}, "sites": [["Al", "4a", 0, 0, 0]], "relaxed_in": "r²SCAN", "starting_structure": "a measured one from the Crystallography Open Database"}, "values": {"mean_linear_thermal_expansion_at_300_K_by_PBEsol_in_10⁻⁶/K": 20.4, "mean_linear_thermal_expansion_from_300_to_1000_K_by_PBEsol_in_10⁻⁶/K": null, "mean_Grüneisen_parameter_at_300_K_by_PBEsol": 2.06, "thermal_pressure_coefficient_at_300_K_by_PBEsol_in_MPa/K": 4.83, "Reuss_bulk_modulus_at_300_K_by_PBEsol_in_GPa": "75.3 (and 82.0 at 0 K without vibrations)", "heat_capacity_at_constant_pressure_at_300_K_by_PBEsol_in_J/(K·mol_of_atoms)": 24.0, "volume_at_300_K_with_vibrations_by_PBEsol_in_Å³_per_atom": "16.53 (and 16.18 without them)", "mean_linear_thermal_expansion_at_300_K_in_the_full_quasi-harmonic_approximation_by_PBEsol_in_10⁻⁶/K": 22.9, "share_of_the_positive_part_of_the_expansion_at_300_K_that_modes_with_a_negative_Grüneisen_parameter_cancel_by_PBEsol_in_%": 0}, "notes_on_the_results": {"notes": ["Thermal expansion, quasi-harmonic to first order, in the DFT code with PBEsol, after relaxing the crystal again in that method, to 16.18 Å³ per atom. The phonons are frozen waves at 6 special wavevectors, in supercells of up to 6 atoms, with the crystal pulled and pushed by up to 0.8%. The wavevectors were chosen by the learned potentials PET-OMAD and PET-MAD, which give 20.6 and 16.6 × 10⁻⁶/K for the mean coefficient, on structures that the potentials relaxed and DFT didn't. In our tests such a set typically missed a denser one's mean coefficient by 1%, and one time in ten by 4%.", "At 300 K the mean linear coefficient is 20.4 × 10⁻⁶/K. The mean coefficient is 11.4 at 100 K, 18.3 at 200 K, 21.2 at 400 K, 21.6 at 500 K and 22.1 at 700 K. By 1000 K its mean length has changed by over 1.7%, beyond which this first-order theory isn't trusted. At face value, and if the crystal stays solid, it gives 22.4 at 1000 K, 22.6 at 1300 K and an average of 21.8 from 300 to 1000 K, which isn't counted as a result. The modes and the stiffness are kept as at 0 K, so a real crystal's coefficient usually rises further when hot.", "At 300 K the coefficient is the mean Grüneisen parameter, 2.06, times the heat capacity, 2.35 J/(K cm³), over three times the bulk modulus, 79.0 GPa by Reuss's bound, all at the volume that zero-point motion gives at 0 K. The first two multiply to the thermal pressure coefficient, by which the pressure rises at fixed volume: 4.83 MPa/K. The full quasi-harmonic approximation, which lets the crystal soften as it swells, gives 22.9 × 10⁻⁶/K, which is no surer. Here the full approximation takes each frequency as a straight line in the strain. In our test on seven cubic crystals, a fifth to a third of its rise over the first-order value came from that simplification.", "The lowest third of the modes, at 141 cm⁻¹ on average, have a Grüneisen parameter of 2.12, and add 7.3 × 10⁻⁶/K to the mean coefficient. For the middle third (206 cm⁻¹) those are 2.13 and 7.0, and for the highest (284 cm⁻¹) 1.94 and 5.9. In our test, a finer set of wavevectors typically moved such a parameter by under 0.1, but by up to 0.4, and a frequency by up to 6%. The electrons add 0.1 × 10⁻⁶/K to the mean coefficient. No mode at these wavevectors has a negative Grüneisen parameter.", "Zero-point motion changes the static crystal's volume by +0.98%, and warming to 300 K by a further +1.19%, which makes 16.53 Å³ per atom. That takes the bulk modulus from the static crystal's 82.0 GPa to 75.3. The heat capacity at 300 K is 23.1 J/(K·mol of atoms) at constant volume, and 24.0 at constant pressure. Of each, 0.3 is the electrons'.", "The calculated modes' frequencies follow, in cm⁻¹ at the volume of 0 K, with each one's Grüneisen parameter under an even pressure in brackets. At q = (1/6, 1/6, 1/6), which stands for 7.4% of the zone: 2 × 80 (2.12), 162 (2.16). At L, which stands for 3.7% of the zone: 2 × 143 (2.22), 312 (2.01). At q = (1/2, 1/6, 1/6), which stands for 22.2% of the zone: 140 (2.35), 155 (2.02), 253 (2.02). At q = (1/2, 1/2, 1/6), which stands for 22.2% of the zone: 154 (1.95), 195 (2.08), 299 (1.89). At q = (5/6, 1/6, 1/6), which stands for 22.2% of the zone: 189 (2.28), 222 (2.12), 300 (1.89). At q = (5/6, 1/2, 1/6), which stands for 22.2% of the zone: 188 (2.18), 251 (1.94), 290 (1.95). Here q is in the reciprocal axes of the conventional cell.", "In DFT the crystal is stable at the wavevectors that were calculated, near the volume that zero-point motion gives it, and hasn't been tested elsewhere. The electrons are smeared by 0.25 eV, which can hide an instability that comes from states near the Fermi level. The crystal is stable throughout the zone in the learned potentials PET-OMAD, PET-MAD and PET-OMat, on structures that the potentials relaxed and DFT didn't. Left out are defects, melting and other changes of phase, and any anharmonicity beyond the modes' shift with strain."], "on_the_method": {"caveats": ["The wavevectors were chosen by the learned potentials PET-OMAD and PET-MAD, which give 20.6 and 16.6 × 10⁻⁶/K for the mean coefficient, on structures that the potentials relaxed and DFT didn't. In our tests such a set typically missed a denser one's mean coefficient by 1%, and one time in ten by 4%.", "For the middle third (206 cm⁻¹) those are 2.13 and 7.0, and for the highest (284 cm⁻¹) 1.94 and 5.9. In our test, a finer set of wavevectors typically moved such a parameter by under 0.1, but by up to 0.4, and a frequency by up to 6%."]}}, "run_times": {"this_calculation": ["PBEsol single point, 19 runs: from 1 s (1 atom, 8×8×8 k-mesh) to 5 s (6 atoms, 288 k-points) on 4 vCPUs (AMD EPYC), summing to 46 s.", "PBEsol relaxation, 2 runs (1 atom): 2 s (18×18×18 k-mesh, 4 steps) and 2 s (23×23×23 k-mesh, 3 steps) on 4 vCPUs (AMD EPYC).", "The learned potential PET-OMAD, relaxation, and quasi-harmonic phonons in supercells (1-atom unit cell): 21 s on 4 vCPUs (AMD EPYC).", "The learned potential PET-MAD, relaxation, and quasi-harmonic phonons in supercells (1-atom unit cell): 28 s on 4 vCPUs (AMD EPYC).", "The learned potential PET-OMat, relaxation, and quasi-harmonic phonons in supercells (1-atom unit cell): 19 s on 4 vCPUs (AMD EPYC).", "Together these used 7.9 vCPU-minutes."]}}